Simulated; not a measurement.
{"material": "amorphous LuPO₄ on 4H-SiC", "family": "amorphous insulators on GaN and silicon carbide", "design": {"channel": "4H-SiC", "host": "Lu", "guest": "P", "share": 0.5, "nitrogen": 0}, "what": "one periodic stack of amorphous LuPO₄ and 4H-SiC(0001), with two interfaces", "formula": "Lu16C120H24O76P16Si120", "method": "Quenched from the melt with the learned potential PET-MAD, and partly relaxed in r²SCAN with the channel's inner planes held. The barriers use this stack's line-up, HSE06 edges for the channel, and dielectric-dependent PBE0 edges for the vibrating glass. The channel is two mirrored halves, whose backs are capped with hydrogen and face each other across a gap.", "check_against_measurements": {"summary": "Barriers for holes were compared with 18 photoemission values from three groups, mostly of simple oxides on GaN. A change of insulator within one group's values was 0.63 eV off, against 1.03 eV for predicting no change, but among the metal oxides alone it was hardly better than predicting no change. Barriers for electrons failed the same check (1.6 eV off, no better than no change), and oxynitrides, the interface's own dipole and the other properties are unchecked.", "properties": {"barrier for holes": {"bar": "missed, with an error in a change of 0.63 eV, where 0.5 was allowed and predicting no change gives 1.03", "least_change_taken_as_resolved": "0.65 eV"}}, "failed": {"barrier for electrons": "an error in a change of 1.63 eV, against a bar of 0.50 and 1.60 for predicting no change"}}, "known_limit": "Against 12 measured cases on GaN and SiC, ten of this method's conduction edges were within about 0.8 eV, as often high as low. MgO's was about 3 eV too low, and that of an oxide of Al and Ti 1.5 eV too high. So a change in the barrier for electrons between insulators was no better than predicting none.", "caveats": ["By our own rule, a cell is partly crystallised if its cations' strongest Bragg peak is over half a perfect crystal's. Glassy ones have 0.15 to 0.4 of it, and some lie between.", "The hybrid's gaps of these glasses can miss those of real films by about 2 eV either way. Silica's is 9.9 eV against a measured 8.9 (Afanas'ev and Stesmans, 2000), and MgO's barriers on GaN are 2.3 eV for holes and 0.1 for electrons, against a measured 1.2 and 2.8 (Supardan and colleagues, 2019)."], "quench_ps": 13.8, "partly_crystallised": false, "strongest_bragg_peak_of_the_cations": 0.227, "barriers_ev": {"electrons": 2.645, "holes": 2.336}, "r2scan_gap_at_one_k_point_ev": 2.47, "largest_force_left_ev_angstrom": 0.242, "structure_from_learned_potential": {"lattice_angstrom": [[9.228, 5.328, 0.0], [-9.228, 5.328, 0.0], [0.0, 0.0, 44.085]], "sites_fractional": [["Si", 0.9982, 0.5044, 0.6205], ["Si", 0.1683, 0.8412, 0.6235], ["Si", 0.997, 0.0109, 0.6237], ["Si", 0.1737, 0.3408, 0.62], ["Si", 0.3352, 0.6669, 0.62], ["Si", 0.3356, 0.169, 0.6221], ["Si", 0.4997, 0.5027, 0.6194], ["Si", 0.6623, 0.8351, 0.6224], ["Si", 0.4939, 0.9985, 0.6215], ["Si", 0.6686, 0.339, 0.6203], ["Si", 0.8335, 0.6692, 0.6198], ["Si", 0.8322, 0.1679, 0.6217], ["C", 0.1669, 0.6699, 0.6087], ["C", 0.3322, 0.0026, 0.6064], ["C", 0.1663, 0.1699, 0.6082], ["C", 0.3353, 0.503, 0.6048], ["C", 0.4979, 0.8344, 0.6066], ["C", 0.502, 0.337, 0.6072], ["C", 0.6671, 0.6697, 0.6075], ["C", 0.8311, 0.0026, 0.6077], ["C", 0.6661, 0.1691, 0.6086], ["C", 0.8341, 0.5035, 0.6054], ["C", 0.999, 0.841, 0.6094], ["C", 0.0011, 0.3365, 0.6087], ["Si", 0.167, 0.6677, 0.5648], ["Si", 0.3329, 0.0001, 0.5645], ["Si", 0.1662, 0.1664, 0.5648], ["Si", 0.3337, 0.5004, 0.5631], ["Si", 0.4994, 0.8334, 0.5643], ["Si", 0.5003, 0.3336, 0.5643], ["Si", 0.6667, 0.6673, 0.5644], ["Si", 0.833, 0.0003, 0.5647], ["Si", 0.6663, 0.1667, 0.5648], ["Si", 0.8334, 0.5005, 0.5634], ["Si", 0.0002, 0.8358, 0.5652], ["Si", 0.0001, 0.3337, 0.5646], ["C", 0.1667, 0.5, 0.5503], ["C", 0.3333, 0.8333, 0.5503], ["C", 0.1667, 1.0, 0.5503], ["C", 0.3333, 0.3333, 0.5503], ["C", 0.5, 0.6667, 0.5503], ["C", 0.5, 0.1667, 0.5503], ["C", 0.6667, 0.5, 0.5503], ["C", 0.8333, 0.8333, 0.5503], ["C", 0.6667, 1.0, 0.5503], ["C", 0.8333, 0.3333, 0.5503], ["C", 0.0, 0.6667, 0.5503], ["C", 0.0, 0.1667, 0.5503], ["Si", 0.1667, 0.5, 0.5074], ["Si", 0.3333, 0.8333, 0.5074], ["Si", 0.1667, 1.0, 0.5074], ["Si", 0.3333, 0.3333, 0.5074], ["Si", 0.5, 0.6667, 0.5074], ["Si", 0.5, 0.1667, 0.5074], ["Si", 0.6667, 0.5, 0.5074], ["Si", 0.8333, 0.8333, 0.5074], ["Si", 0.6667, 1.0, 0.5074], ["Si", 0.8333, 0.3333, 0.5074], ["Si", 0.0, 0.6667, 0.5074], ["Si", 0.0, 0.1667, 0.5074], ["C", 0.1667, 0.6667, 0.4931], ["C", 0.3333, 0.0, 0.4931], ["C", 0.1667, 0.1667, 0.4931], ["C", 0.3333, 0.5, 0.4931], ["C", 0.5, 0.8333, 0.4931], ["C", 0.5, 0.3333, 0.4931], ["C", 0.6667, 0.6667, 0.4931], ["C", 0.8333, 0.0, 0.4931], ["C", 0.6667, 0.1667, 0.4931], ["C", 0.8333, 0.5, 0.4931], ["C", 0.0, 0.8333, 0.4931], ["C", 0.0, 0.3333, 0.4931], ["Si", 0.1667, 0.6667, 0.4503], ["Si", 0.3333, 0.0, 0.4503], ["Si", 0.1667, 0.1667, 0.4503], ["Si", 0.3333, 0.5, 0.4503], ["Si", 0.5, 0.8333, 0.4503], ["Si", 0.5, 0.3333, 0.4503], ["Si", 0.6667, 0.6667, 0.4503], ["Si", 0.8333, 0.0, 0.4503], ["Si", 0.6667, 0.1667, 0.4503], ["Si", 0.8333, 0.5, 0.4503], ["Si", 0.0, 0.8333, 0.4503], ["Si", 0.0, 0.3333, 0.4503], ["C", 1.0, 0.5, 0.4361], ["C", 0.1667, 0.8333, 0.4361], ["C", 0.0, 0.0, 0.4361], ["C", 0.1667, 0.3333, 0.4361], ["C", 0.3333, 0.6667, 0.4361], ["C", 0.3333, 0.1667, 0.4361], ["C", 0.5, 0.5, 0.4361], ["C", 0.6667, 0.8333, 0.4361], ["C", 0.5, 1.0, 0.4361], ["C", 0.6667, 0.3333, 0.4361], ["C", 0.8333, 0.6667, 0.4361], ["C", 0.8333, 0.1667, 0.4361], ["Si", 1.0, 0.5, 0.3932], ["Si", 0.1667, 0.8333, 0.3932], ["Si", 0.0, 0.0, 0.3932], ["Si", 0.1667, 0.3333, 0.3932], ["Si", 0.3333, 0.6667, 0.3932], ["Si", 0.3333, 0.1667, 0.3932], ["Si", 0.5, 0.5, 0.3932], ["Si", 0.6667, 0.8333, 0.3932], ["Si", 0.5, 1.0, 0.3932], ["Si", 0.6667, 0.3333, 0.3932], ["Si", 0.8333, 0.6667, 0.3932], ["Si", 0.8333, 0.1667, 0.3932], ["C", 0.1667, 0.6667, 0.3789], ["C", 0.3333, 0.0, 0.3789], ["C", 0.1667, 0.1667, 0.3789], ["C", 0.3333, 0.5, 0.3789], ["C", 0.5, 0.8333, 0.3789], ["C", 0.5, 0.3333, 0.3789], ["C", 0.6667, 0.6667, 0.3789], ["C", 0.8333, 0.0, 0.3789], ["C", 0.6667, 0.1667, 0.3789], ["C", 0.8333, 0.5, 0.3789], ["C", 0.0, 0.8333, 0.3789], ["C", 0.0, 0.3333, 0.3789], ["H", 0.1667, 0.6667, 0.3546], ["H", 0.3333, 0.0, 0.3546], ["H", 0.1667, 0.1667, 0.3546], ["H", 0.3333, 0.5, 0.3546], ["H", 0.5, 0.8333, 0.3546], ["H", 0.5, 0.3333, 0.3546], ["H", 0.6667, 0.6667, 0.3546], ["H", 0.8333, 0.0, 0.3546], ["H", 0.6667, 0.1667, 0.3546], ["H", 0.8333, 0.5, 0.3546], ["H", 0.0, 0.8333, 0.3546], ["H", 0.0, 0.3333, 0.3546], ["Si", 0.991, 0.4971, 0.9985], ["Si", 0.1641, 0.8339, 0.9991], ["Si", 0.0029, 0.0059, 0.9978], ["Si", 0.1622, 0.3355, 0.0021], ["Si", 0.3312, 0.6673, 0.0019], ["Si", 0.3345, 0.1681, 0.9991], ["Si", 0.489, 0.4947, 0.0024], ["Si", 0.6687, 0.8326, 0.9998], ["Si", 0.5025, 0.0086, 0.9989], ["Si", 0.6633, 0.3397, 0.9997], ["Si", 0.8344, 0.6732, 0.0003], ["Si", 0.8291, 0.1642, 0.0], ["C", 0.1621, 0.6643, 0.013], ["C", 0.3332, 0.0006, 0.0137], ["C", 0.1674, 0.1704, 0.0136], ["C", 0.3288, 0.5016, 0.0164], ["C", 0.5011, 0.837, 0.0122], ["C", 0.4957, 0.3338, 0.0152], ["C", 0.6613, 0.6632, 0.0137], ["C", 0.8331, 0.9986, 0.014], ["C", 0.666, 0.1718, 0.0141], ["C", 0.8326, 0.5051, 0.0139], ["C", 0.0, 0.8382, 0.0142], ["C", 0.9954, 0.3339, 0.014], ["Si", 0.1651, 0.6658, 0.0567], ["Si", 0.3336, 0.0004, 0.0567], ["Si", 0.1667, 0.1668, 0.0568], ["Si", 0.3325, 0.4999, 0.0584], ["Si", 0.5007, 0.8348, 0.0567], ["Si", 0.499, 0.333, 0.0575], ["Si", 0.6661, 0.666, 0.0572], ["Si", 0.8336, 0.9994, 0.0568], ["Si", 0.6662, 0.1674, 0.0569], ["Si", 0.8337, 0.5011, 0.0569], ["Si", 0.0002, 0.8347, 0.0568], ["Si", 0.999, 0.3336, 0.0571], ["C", 0.1667, 0.5, 0.0713], ["C", 0.3333, 0.8333, 0.0713], ["C", 0.1667, 1.0, 0.0713], ["C", 0.3333, 0.3333, 0.0713], ["C", 0.5, 0.6667, 0.0713], ["C", 0.5, 0.1667, 0.0713], ["C", 0.6667, 0.5, 0.0713], ["C", 0.8333, 0.8333, 0.0713], ["C", 0.6667, 1.0, 0.0713], ["C", 0.8333, 0.3333, 0.0713], ["C", 0.0, 0.6667, 0.0713], ["C", 0.0, 0.1667, 0.0713], ["Si", 0.1667, 0.5, 0.1142], ["Si", 0.3333, 0.8333, 0.1142], ["Si", 0.1667, 1.0, 0.1142], ["Si", 0.3333, 0.3333, 0.1142], ["Si", 0.5, 0.6667, 0.1142], ["Si", 0.5, 0.1667, 0.1142], ["Si", 0.6667, 0.5, 0.1142], ["Si", 0.8333, 0.8333, 0.1142], ["Si", 0.6667, 1.0, 0.1142], ["Si", 0.8333, 0.3333, 0.1142], ["Si", 0.0, 0.6667, 0.1142], ["Si", 0.0, 0.1667, 0.1142], ["C", 0.1667, 0.6667, 0.1285], ["C", 0.3333, 0.0, 0.1285], ["C", 0.1667, 0.1667, 0.1285], ["C", 0.3333, 0.5, 0.1285], ["C", 0.5, 0.8333, 0.1285], ["C", 0.5, 0.3333, 0.1285], ["C", 0.6667, 0.6667, 0.1285], ["C", 0.8333, 0.0, 0.1285], ["C", 0.6667, 0.1667, 0.1285], ["C", 0.8333, 0.5, 0.1285], ["C", 0.0, 0.8333, 0.1285], ["C", 0.0, 0.3333, 0.1285], ["Si", 0.1667, 0.6667, 0.1714], ["Si", 0.3333, 0.0, 0.1714], ["Si", 0.1667, 0.1667, 0.1714], ["Si", 0.3333, 0.5, 0.1714], ["Si", 0.5, 0.8333, 0.1714], ["Si", 0.5, 0.3333, 0.1714], ["Si", 0.6667, 0.6667, 0.1714], ["Si", 0.8333, 0.0, 0.1714], ["Si", 0.6667, 0.1667, 0.1714], ["Si", 0.8333, 0.5, 0.1714], ["Si", 0.0, 0.8333, 0.1714], ["Si", 0.0, 0.3333, 0.1714], ["C", 1.0, 0.5, 0.1855], ["C", 0.1667, 0.8333, 0.1855], ["C", 0.0, 0.0, 0.1855], ["C", 0.1667, 0.3333, 0.1855], ["C", 0.3333, 0.6667, 0.1855], ["C", 0.3333, 0.1667, 0.1855], ["C", 0.5, 0.5, 0.1855], ["C", 0.6667, 0.8333, 0.1855], ["C", 0.5, 1.0, 0.1855], ["C", 0.6667, 0.3333, 0.1855], ["C", 0.8333, 0.6667, 0.1855], ["C", 0.8333, 0.1667, 0.1855], ["Si", 1.0, 0.5, 0.2285], ["Si", 0.1667, 0.8333, 0.2285], ["Si", 0.0, 0.0, 0.2285], ["Si", 0.1667, 0.3333, 0.2285], ["Si", 0.3333, 0.6667, 0.2285], ["Si", 0.3333, 0.1667, 0.2285], ["Si", 0.5, 0.5, 0.2285], ["Si", 0.6667, 0.8333, 0.2285], ["Si", 0.5, 1.0, 0.2285], ["Si", 0.6667, 0.3333, 0.2285], ["Si", 0.8333, 0.6667, 0.2285], ["Si", 0.8333, 0.1667, 0.2285], ["C", 0.1667, 0.6667, 0.2428], ["C", 0.3333, 0.0, 0.2428], ["C", 0.1667, 0.1667, 0.2428], ["C", 0.3333, 0.5, 0.2428], ["C", 0.5, 0.8333, 0.2428], ["C", 0.5, 0.3333, 0.2428], ["C", 0.6667, 0.6667, 0.2428], ["C", 0.8333, 0.0, 0.2428], ["C", 0.6667, 0.1667, 0.2428], ["C", 0.8333, 0.5, 0.2428], ["C", 0.0, 0.8333, 0.2428], ["C", 0.0, 0.3333, 0.2428], ["H", 0.1667, 0.6667, 0.267], ["H", 0.3333, 0.0, 0.267], ["H", 0.1667, 0.1667, 0.267], ["H", 0.3333, 0.5, 0.267], ["H", 0.5, 0.8333, 0.267], ["H", 0.5, 0.3333, 0.267], ["H", 0.6667, 0.6667, 0.267], ["H", 0.8333, 0.0, 0.267], ["H", 0.6667, 0.1667, 0.267], ["H", 0.8333, 0.5, 0.267], ["H", 0.0, 0.8333, 0.267], ["H", 0.0, 0.3333, 0.267], ["Lu", 0.1079, 0.4155, 0.8809], ["O", 0.6514, 0.8349, 0.6582], ["O", 0.2395, 0.6177, 0.8567], ["O", 0.1694, 0.8501, 0.6593], ["O", 0.443, 0.4631, 0.834], ["Lu", 0.5571, 0.9049, 0.6927], ["O", 0.6293, 0.6038, 0.9277], ["O", 0.1577, 0.8302, 0.9631], ["O", 0.0637, 0.198, 0.8995], ["P", 0.9197, 0.1185, 0.6833], ["O", 0.0846, 0.5674, 0.9111], ["O", 0.4348, 0.0478, 0.8094], ["O", 0.8336, 0.515, 0.7048], ["O", 0.3653, 0.9278, 0.9162], ["P", 0.6977, 0.3996, 0.7886], ["O", 0.8366, 0.8534, 0.918], ["O", 0.0233, 0.2419, 0.7029], ["O", 0.3129, 0.2323, 0.9074], ["O", 0.6963, 0.3688, 0.6582], ["O", 0.9921, 0.886, 0.7702], ["O", 0.0905, 0.768, 0.8035], ["O", 0.3416, 0.6384, 0.6575], ["O", 0.4834, 0.9879, 0.6579], ["P", 0.5546, 0.7811, 0.7842], ["O", 0.4363, 0.9287, 0.8575], ["O", 0.8281, 0.1542, 0.9642], ["O", 0.3518, 0.7519, 0.7107], ["O", 0.9684, 0.5036, 0.6583], ["P", 0.5074, 0.0692, 0.8403], ["Lu", 0.5782, 0.5308, 0.7442], ["P", 0.3186, 0.2197, 0.7404], ["P", 0.5229, 0.0315, 0.9259], ["O", 0.5197, 0.0255, 0.9616], ["Lu", 0.881, 0.2797, 0.8084], ["O", 0.2132, 0.2399, 0.8548], ["P", 0.2394, 0.7366, 0.7336], ["O", 0.438, 0.4738, 0.9642], ["O", 0.77, 0.4253, 0.8195], ["Lu", 0.1019, 0.3647, 0.7491], ["O", 0.5475, 0.385, 0.7881], ["Lu", 0.8647, 0.0709, 0.926], ["O", 0.6148, 0.9111, 0.7616], ["Lu", 0.4945, 0.0479, 0.7625], ["O", 0.1229, 0.0034, 0.8869], ["O", 0.9877, 0.0469, 0.6619], ["Lu", 0.3606, 0.236, 0.8187], ["O", 0.2049, 0.3705, 0.6574], ["Lu", 0.7332, 0.3356, 0.8709], ["O", 0.269, 0.3135, 0.7583], ["Lu", 0.3981, 0.7587, 0.8872], ["P", 0.5487, 0.5481, 0.8588], ["O", 0.9267, 0.8455, 0.8254], ["O", 0.4874, 0.1938, 0.8538], ["O", 0.5174, 0.6526, 0.8753], ["O", 0.1653, 0.8246, 0.7233], ["Lu", 0.2206, 0.6642, 0.8112], ["P", 0.8323, 0.5064, 0.6713], ["O", 0.6537, 0.3585, 0.9644], ["P", 0.3135, 0.4979, 0.9505], ["O", 0.9647, 0.4818, 0.9611], ["O", 0.087, 0.4543, 0.7926], ["Lu", 0.1907, 0.9954, 0.9339], ["P", 0.7464, 0.7401, 0.9409], ["O", 0.2071, 0.1154, 0.7179], ["O", 0.3467, 0.1758, 0.6578], ["O", 0.1129, 0.58, 0.7371], ["O", 0.9287, 0.1718, 0.7699], ["O", 0.3446, 0.1702, 0.9625], ["O", 0.932, 0.3565, 0.8531], ["P", 0.7724, 0.8183, 0.8316], ["O", 0.313, 0.7998, 0.7645], ["O", 0.8151, 0.4803, 0.9132], ["O", 0.7152, 0.8154, 0.7968], ["O", 0.5957, 0.4568, 0.8772], ["O", 0.6982, 0.264, 0.7756], ["O", 0.8017, 0.0058, 0.7046], ["O", 0.3348, 0.643, 0.9639], ["O", 0.466, 0.782, 0.8101], ["O", 0.3511, 0.501, 0.7052], ["P", 0.1806, 0.1659, 0.8858], ["O", 0.1654, 0.0367, 0.8115], ["Lu", 0.5363, 0.3671, 0.9279], ["O", 0.8381, 0.7005, 0.9629], ["O", 0.8382, 0.1662, 0.6598], ["P", 0.9394, 0.4624, 0.9259], ["O", 0.6735, 0.1376, 0.8384], ["O", 0.349, 0.1333, 0.7645], ["O", 0.1738, 0.3673, 0.9637], ["O", 0.6809, 0.8184, 0.9621], ["Lu", 0.3115, 0.0173, 0.6899], ["P", 0.0561, 0.889, 0.802], ["O", 0.8307, 0.6414, 0.6575], ["O", 0.4871, 0.6389, 0.7675], ["O", 0.4972, 0.0449, 0.716], ["Lu", 0.8468, 0.9607, 0.7515], ["O", 0.6178, 0.9713, 0.9138], ["O", 0.6988, 0.6564, 0.8403], ["O", 0.463, 0.3225, 0.7241], ["O", 0.905, 0.3103, 0.9141], ["O", 0.7658, 0.7347, 0.7321], ["O", 0.7629, 0.9256, 0.8502], ["Lu", 0.9388, 0.6946, 0.7384], ["O", 0.4783, 0.5028, 0.6571], ["P", 0.3433, 0.502, 0.6719], ["O", 0.3119, 0.5085, 0.9168], ["O", 0.5787, 0.1852, 0.9132], ["O", 0.0181, 0.0224, 0.9609], ["O", 0.7799, 0.5287, 0.7666]]}, "structure_after_r2scan": {"lattice_angstrom": [[9.228, 5.328, 0.0], [-9.228, 5.328, 0.0], [0.0, 0.0, 44.085]], "sites_fractional": [["Si", 0.9969, 0.5, 0.6207], ["Si", 0.1681, 0.8366, 0.624], ["Si", 0.9973, 0.0044, 0.6229], ["Si", 0.1697, 0.3339, 0.6189], ["Si", 0.3315, 0.6601, 0.6208], ["Si", 0.334, 0.1643, 0.6227], ["Si", 0.496, 0.4975, 0.6204], ["Si", 0.6625, 0.8294, 0.6218], ["Si", 0.4939, 0.9941, 0.6217], ["Si", 0.6669, 0.3341, 0.6207], ["Si", 0.8317, 0.664, 0.6206], ["Si", 0.8323, 0.1625, 0.622], ["C", 0.1655, 0.6657, 0.6088], ["C", 0.332, 0.9988, 0.6068], ["C", 0.1657, 0.1649, 0.6077], ["C", 0.3333, 0.4986, 0.6049], ["C", 0.4962, 0.829, 0.6071], ["C", 0.5003, 0.333, 0.6078], ["C", 0.6652, 0.6635, 0.6078], ["C", 0.831, 0.9984, 0.6074], ["C", 0.6661, 0.1651, 0.609], ["C", 0.8327, 0.4992, 0.6058], ["C", 0.998, 0.8352, 0.6095], ["C", 0.9985, 0.3322, 0.6084], ["Si", 0.1669, 0.6671, 0.5651], ["Si", 0.3328, 0.9995, 0.5648], ["Si", 0.1664, 0.1655, 0.5647], ["Si", 0.3338, 0.5001, 0.5633], ["Si", 0.4986, 0.8322, 0.5646], ["Si", 0.5001, 0.3331, 0.5647], ["Si", 0.6663, 0.6659, 0.5646], ["Si", 0.833, 0.9997, 0.5647], ["Si", 0.6665, 0.1661, 0.565], ["Si", 0.8331, 0.4999, 0.5637], ["Si", 0.9999, 0.8345, 0.5654], ["Si", 0.9994, 0.3329, 0.5646], ["C", 0.1667, 0.5, 0.5503], ["C", 0.3333, 0.8333, 0.5503], ["C", 0.1667, 1.0, 0.5503], ["C", 0.3333, 0.3333, 0.5503], ["C", 0.5, 0.6667, 0.5503], ["C", 0.5, 0.1667, 0.5503], ["C", 0.6667, 0.5, 0.5503], ["C", 0.8333, 0.8333, 0.5503], ["C", 0.6667, 1.0, 0.5503], ["C", 0.8333, 0.3333, 0.5503], ["C", 0.0, 0.6667, 0.5503], ["C", 0.0, 0.1667, 0.5503], ["Si", 0.1667, 0.5, 0.5074], ["Si", 0.3333, 0.8333, 0.5074], ["Si", 0.1667, 1.0, 0.5074], ["Si", 0.3333, 0.3333, 0.5074], ["Si", 0.5, 0.6667, 0.5074], ["Si", 0.5, 0.1667, 0.5074], ["Si", 0.6667, 0.5, 0.5074], ["Si", 0.8333, 0.8333, 0.5074], ["Si", 0.6667, 1.0, 0.5074], ["Si", 0.8333, 0.3333, 0.5074], ["Si", 0.0, 0.6667, 0.5074], ["Si", 0.0, 0.1667, 0.5074], ["C", 0.1667, 0.6667, 0.4931], ["C", 0.3333, 0.0, 0.4931], ["C", 0.1667, 0.1667, 0.4931], ["C", 0.3333, 0.5, 0.4931], ["C", 0.5, 0.8333, 0.4931], ["C", 0.5, 0.3333, 0.4931], ["C", 0.6667, 0.6667, 0.4931], ["C", 0.8333, 0.0, 0.4931], ["C", 0.6667, 0.1667, 0.4931], ["C", 0.8333, 0.5, 0.4931], ["C", 0.0, 0.8333, 0.4931], ["C", 0.0, 0.3333, 0.4931], ["Si", 0.1667, 0.6667, 0.4503], ["Si", 0.3333, 0.0, 0.4503], ["Si", 0.1667, 0.1667, 0.4503], ["Si", 0.3333, 0.5, 0.4503], ["Si", 0.5, 0.8333, 0.4503], ["Si", 0.5, 0.3333, 0.4503], ["Si", 0.6667, 0.6667, 0.4503], ["Si", 0.8333, 0.0, 0.4503], ["Si", 0.6667, 0.1667, 0.4503], ["Si", 0.8333, 0.5, 0.4503], ["Si", 0.0, 0.8333, 0.4503], ["Si", 0.0, 0.3333, 0.4503], ["C", 1.0, 0.5, 0.4361], ["C", 0.1667, 0.8333, 0.4361], ["C", 0.0, 0.0, 0.4361], ["C", 0.1667, 0.3333, 0.4361], ["C", 0.3333, 0.6667, 0.4361], ["C", 0.3333, 0.1667, 0.4361], ["C", 0.5, 0.5, 0.4361], ["C", 0.6667, 0.8333, 0.4361], ["C", 0.5, 1.0, 0.4361], ["C", 0.6667, 0.3333, 0.4361], ["C", 0.8333, 0.6667, 0.4361], ["C", 0.8333, 0.1667, 0.4361], ["Si", 1.0, 0.5, 0.3932], ["Si", 0.1667, 0.8333, 0.3932], ["Si", 0.0, 0.0, 0.3932], ["Si", 0.1667, 0.3333, 0.3932], ["Si", 0.3333, 0.6667, 0.3932], ["Si", 0.3333, 0.1667, 0.3932], ["Si", 0.5, 0.5, 0.3932], ["Si", 0.6667, 0.8333, 0.3932], ["Si", 0.5, 1.0, 0.3932], ["Si", 0.6667, 0.3333, 0.3932], ["Si", 0.8333, 0.6667, 0.3932], ["Si", 0.8333, 0.1667, 0.3932], ["C", 0.1667, 0.6667, 0.3789], ["C", 0.3333, 0.0, 0.3789], ["C", 0.1667, 0.1667, 0.3789], ["C", 0.3333, 0.5, 0.3789], ["C", 0.5, 0.8333, 0.3789], ["C", 0.5, 0.3333, 0.3789], ["C", 0.6667, 0.6667, 0.3789], ["C", 0.8333, 0.0, 0.3789], ["C", 0.6667, 0.1667, 0.3789], ["C", 0.8333, 0.5, 0.3789], ["C", 0.0, 0.8333, 0.3789], ["C", 0.0, 0.3333, 0.3789], ["H", 0.1667, 0.6667, 0.3546], ["H", 0.3333, 0.0, 0.3546], ["H", 0.1667, 0.1667, 0.3546], ["H", 0.3333, 0.5, 0.3546], ["H", 0.5, 0.8333, 0.3546], ["H", 0.5, 0.3333, 0.3546], ["H", 0.6667, 0.6667, 0.3546], ["H", 0.8333, 0.0, 0.3546], ["H", 0.6667, 0.1667, 0.3546], ["H", 0.8333, 0.5, 0.3546], ["H", 0.0, 0.8333, 0.3546], ["H", 0.0, 0.3333, 0.3546], ["Si", 0.9971, 0.4986, 0.9982], ["Si", 0.1667, 0.8333, 0.9993], ["Si", 0.0051, 0.0051, 0.9982], ["Si", 0.1647, 0.3337, 0.0028], ["Si", 0.3336, 0.666, 0.0017], ["Si", 0.337, 0.1677, 0.999], ["Si", 0.4931, 0.4944, 0.003], ["Si", 0.6713, 0.8314, 0.9998], ["Si", 0.5054, 0.0081, 0.999], ["Si", 0.6667, 0.3389, 0.9995], ["Si", 0.837, 0.6719, 0.0005], ["Si", 0.8309, 0.1642, 0.0002], ["C", 0.1658, 0.6646, 0.0131], ["C", 0.3356, 0.0001, 0.0137], ["C", 0.1698, 0.1692, 0.014], ["C", 0.3317, 0.5009, 0.0166], ["C", 0.5032, 0.836, 0.0119], ["C", 0.4988, 0.3329, 0.0152], ["C", 0.6643, 0.6629, 0.0141], ["C", 0.8348, 0.9982, 0.014], ["C", 0.6679, 0.1711, 0.0144], ["C", 0.8364, 0.5043, 0.0135], ["C", 0.0022, 0.8372, 0.0143], ["C", 0.998, 0.3339, 0.014], ["Si", 0.1658, 0.6658, 0.0566], ["Si", 0.334, 0.0004, 0.0565], ["Si", 0.1671, 0.1665, 0.0569], ["Si", 0.3328, 0.4999, 0.0584], ["Si", 0.5009, 0.8345, 0.0565], ["Si", 0.4995, 0.3326, 0.0574], ["Si", 0.6665, 0.6659, 0.0572], ["Si", 0.8338, 0.9992, 0.0567], ["Si", 0.6665, 0.1676, 0.0568], ["Si", 0.8343, 0.5008, 0.0566], ["Si", 0.0005, 0.8345, 0.0568], ["Si", 0.9991, 0.3336, 0.057], ["C", 0.1667, 0.5, 0.0713], ["C", 0.3333, 0.8333, 0.0713], ["C", 0.1667, 1.0, 0.0713], ["C", 0.3333, 0.3333, 0.0713], ["C", 0.5, 0.6667, 0.0713], ["C", 0.5, 0.1667, 0.0713], ["C", 0.6667, 0.5, 0.0713], ["C", 0.8333, 0.8333, 0.0713], ["C", 0.6667, 1.0, 0.0713], ["C", 0.8333, 0.3333, 0.0713], ["C", 0.0, 0.6667, 0.0713], ["C", 0.0, 0.1667, 0.0713], ["Si", 0.1667, 0.5, 0.1142], ["Si", 0.3333, 0.8333, 0.1142], ["Si", 0.1667, 1.0, 0.1142], ["Si", 0.3333, 0.3333, 0.1142], ["Si", 0.5, 0.6667, 0.1142], ["Si", 0.5, 0.1667, 0.1142], ["Si", 0.6667, 0.5, 0.1142], ["Si", 0.8333, 0.8333, 0.1142], ["Si", 0.6667, 1.0, 0.1142], ["Si", 0.8333, 0.3333, 0.1142], ["Si", 0.0, 0.6667, 0.1142], ["Si", 0.0, 0.1667, 0.1142], ["C", 0.1667, 0.6667, 0.1285], ["C", 0.3333, 0.0, 0.1285], ["C", 0.1667, 0.1667, 0.1285], ["C", 0.3333, 0.5, 0.1285], ["C", 0.5, 0.8333, 0.1285], ["C", 0.5, 0.3333, 0.1285], ["C", 0.6667, 0.6667, 0.1285], ["C", 0.8333, 0.0, 0.1285], ["C", 0.6667, 0.1667, 0.1285], ["C", 0.8333, 0.5, 0.1285], ["C", 0.0, 0.8333, 0.1285], ["C", 0.0, 0.3333, 0.1285], ["Si", 0.1667, 0.6667, 0.1714], ["Si", 0.3333, 0.0, 0.1714], ["Si", 0.1667, 0.1667, 0.1714], ["Si", 0.3333, 0.5, 0.1714], ["Si", 0.5, 0.8333, 0.1714], ["Si", 0.5, 0.3333, 0.1714], ["Si", 0.6667, 0.6667, 0.1714], ["Si", 0.8333, 0.0, 0.1714], ["Si", 0.6667, 0.1667, 0.1714], ["Si", 0.8333, 0.5, 0.1714], ["Si", 0.0, 0.8333, 0.1714], ["Si", 0.0, 0.3333, 0.1714], ["C", 1.0, 0.5, 0.1855], ["C", 0.1667, 0.8333, 0.1855], ["C", 0.0, 0.0, 0.1855], ["C", 0.1667, 0.3333, 0.1855], ["C", 0.3333, 0.6667, 0.1855], ["C", 0.3333, 0.1667, 0.1855], ["C", 0.5, 0.5, 0.1855], ["C", 0.6667, 0.8333, 0.1855], ["C", 0.5, 1.0, 0.1855], ["C", 0.6667, 0.3333, 0.1855], ["C", 0.8333, 0.6667, 0.1855], ["C", 0.8333, 0.1667, 0.1855], ["Si", 1.0, 0.5, 0.2285], ["Si", 0.1667, 0.8333, 0.2285], ["Si", 0.0, 0.0, 0.2285], ["Si", 0.1667, 0.3333, 0.2285], ["Si", 0.3333, 0.6667, 0.2285], ["Si", 0.3333, 0.1667, 0.2285], ["Si", 0.5, 0.5, 0.2285], ["Si", 0.6667, 0.8333, 0.2285], ["Si", 0.5, 1.0, 0.2285], ["Si", 0.6667, 0.3333, 0.2285], ["Si", 0.8333, 0.6667, 0.2285], ["Si", 0.8333, 0.1667, 0.2285], ["C", 0.1667, 0.6667, 0.2428], ["C", 0.3333, 0.0, 0.2428], ["C", 0.1667, 0.1667, 0.2428], ["C", 0.3333, 0.5, 0.2428], ["C", 0.5, 0.8333, 0.2428], ["C", 0.5, 0.3333, 0.2428], ["C", 0.6667, 0.6667, 0.2428], ["C", 0.8333, 0.0, 0.2428], ["C", 0.6667, 0.1667, 0.2428], ["C", 0.8333, 0.5, 0.2428], ["C", 0.0, 0.8333, 0.2428], ["C", 0.0, 0.3333, 0.2428], ["H", 0.1667, 0.6667, 0.267], ["H", 0.3333, 0.0, 0.267], ["H", 0.1667, 0.1667, 0.267], ["H", 0.3333, 0.5, 0.267], ["H", 0.5, 0.8333, 0.267], ["H", 0.5, 0.3333, 0.267], ["H", 0.6667, 0.6667, 0.267], ["H", 0.8333, 0.0, 0.267], ["H", 0.6667, 0.1667, 0.267], ["H", 0.8333, 0.5, 0.267], ["H", 0.0, 0.8333, 0.267], ["H", 0.0, 0.3333, 0.267], ["Lu", 0.1292, 0.3971, 0.8794], ["O", 0.6554, 0.824, 0.6576], ["O", 0.246, 0.6008, 0.8547], ["O", 0.1728, 0.8453, 0.6599], ["O", 0.4893, 0.4696, 0.831], ["Lu", 0.5786, 0.908, 0.6916], ["O", 0.6373, 0.5993, 0.9274], ["O", 0.1616, 0.83, 0.9633], ["O", 0.075, 0.1742, 0.897], ["P", 0.9269, 0.105, 0.6829], ["O", 0.1218, 0.579, 0.9101], ["O", 0.4632, 0.973, 0.8093], ["O", 0.8312, 0.5017, 0.7057], ["O", 0.3734, 0.9254, 0.9179], ["P", 0.7381, 0.3837, 0.7913], ["O", 0.8432, 0.8517, 0.9182], ["O", 0.0309, 0.2236, 0.7031], ["O", 0.3275, 0.2214, 0.9042], ["O", 0.6947, 0.3614, 0.6588], ["O", 0.0334, 0.8833, 0.771], ["O", 0.1181, 0.7416, 0.7984], ["O", 0.3262, 0.6215, 0.6583], ["O", 0.4867, 0.9834, 0.6582], ["P", 0.5829, 0.7398, 0.7807], ["O", 0.4538, 0.9191, 0.8629], ["O", 0.8284, 0.154, 0.9646], ["O", 0.3948, 0.7346, 0.7117], ["O", 0.9672, 0.4976, 0.6588], ["P", 0.5227, 0.0397, 0.8399], ["Lu", 0.6453, 0.5103, 0.7422], ["P", 0.3435, 0.2003, 0.7449], ["P", 0.5332, 0.0299, 0.9262], ["O", 0.5262, 0.0315, 0.9619], ["Lu", 0.903, 0.2143, 0.8119], ["O", 0.228, 0.2336, 0.8523], ["P", 0.2802, 0.7228, 0.7334], ["O", 0.4454, 0.472, 0.9649], ["O", 0.7944, 0.4242, 0.8232], ["Lu", 0.1304, 0.3429, 0.7492], ["O", 0.5918, 0.3762, 0.7862], ["Lu", 0.8819, 0.0734, 0.928], ["O", 0.6491, 0.8876, 0.7635], ["Lu", 0.5297, 0.0291, 0.7638], ["O", 0.1438, 0.9893, 0.8837], ["O", 0.9921, 0.0347, 0.661], ["Lu", 0.3778, 0.2406, 0.8148], ["O", 0.1923, 0.354, 0.6561], ["Lu", 0.7472, 0.3245, 0.8686], ["O", 0.2898, 0.2832, 0.7658], ["Lu", 0.3748, 0.733, 0.89], ["P", 0.5675, 0.5506, 0.8594], ["O", 0.9515, 0.8009, 0.8242], ["O", 0.4973, 0.1717, 0.8451], ["O", 0.5011, 0.6253, 0.8761], ["O", 0.2061, 0.8088, 0.722], ["Lu", 0.2462, 0.6335, 0.8083], ["P", 0.8309, 0.4987, 0.6719], ["O", 0.6593, 0.3591, 0.9641], ["P", 0.3183, 0.4904, 0.9513], ["O", 0.9882, 0.4948, 0.9604], ["O", 0.1081, 0.4147, 0.7941], ["Lu", 0.1995, 0.9927, 0.9334], ["P", 0.7512, 0.7371, 0.9408], ["O", 0.225, 0.0931, 0.7238], ["O", 0.3421, 0.1668, 0.6585], ["O", 0.1502, 0.5684, 0.739], ["O", 0.9582, 0.1456, 0.7686], ["O", 0.3463, 0.1699, 0.9622], ["O", 0.9439, 0.3236, 0.8546], ["P", 0.8146, 0.8167, 0.8265], ["O", 0.352, 0.7866, 0.7642], ["O", 0.8477, 0.4676, 0.9103], ["O", 0.739, 0.7598, 0.7939], ["O", 0.6149, 0.4567, 0.8771], ["O", 0.7314, 0.2384, 0.7825], ["O", 0.8127, 0.9878, 0.7042], ["O", 0.3371, 0.6363, 0.9636], ["O", 0.4867, 0.7181, 0.8069], ["O", 0.3149, 0.4614, 0.7053], ["P", 0.1951, 0.1498, 0.8826], ["O", 0.2024, 0.0067, 0.8156], ["Lu", 0.5403, 0.3607, 0.9273], ["O", 0.8417, 0.6983, 0.9632], ["O", 0.8412, 0.1541, 0.6607], ["P", 0.9775, 0.4682, 0.925], ["O", 0.6902, 0.1165, 0.8422], ["O", 0.3885, 0.1213, 0.7683], ["O", 0.1792, 0.361, 0.9647], ["O", 0.6838, 0.813, 0.9621], ["Lu", 0.3267, 0.0104, 0.6899], ["P", 0.0915, 0.8683, 0.8021], ["O", 0.828, 0.6332, 0.6585], ["O", 0.5315, 0.6143, 0.7591], ["O", 0.5142, 0.0362, 0.7171], ["Lu", 0.8767, 0.939, 0.7493], ["O", 0.6318, 0.9718, 0.9163], ["O", 0.7249, 0.6968, 0.8491], ["O", 0.4753, 0.3076, 0.7261], ["O", 0.9652, 0.3202, 0.9179], ["O", 0.8234, 0.724, 0.7327], ["O", 0.8482, 0.9687, 0.8306], ["Lu", 0.9925, 0.6847, 0.7428], ["O", 0.4668, 0.4923, 0.6582], ["P", 0.3256, 0.4826, 0.6723], ["O", 0.3176, 0.4919, 0.9178], ["O", 0.588, 0.182, 0.9123], ["O", 0.0211, 0.0222, 0.9613], ["O", 0.8331, 0.5009, 0.7676]]}, "definitions": "The barrier for holes is the channel's valence edge less the insulator's, and that for electrons is the insulator's conduction edge less the channel's. By our own rule, the glass's valence edge passes over one filled level for every 20 anions, which in oxides usually puts it 0.2 to 0.7 eV under the highest, and with nitrogen can put it further. Its conduction edge passes over up to as many empty levels that are spread over fewer than ten atoms.", "run_times": ["r²SCAN and HSE06 on the channel's crystal (8 atoms): 8 s on 16 vCPUs (Intel Xeon).", "melt, quench and vibrations of the glass with PET-MAD, 6 runs (108 atoms): 1,271 to 2,222 s each on 4 vCPUs (AMD EPYC, Intel Xeon).", "r²SCAN relaxation of the glass in the DFT code, 6 runs (108 atoms): 441 to 1,152 s each on 16 vCPUs (AMD EPYC, Intel Xeon).", "levels of the glass in the DFT code, once with HSE06 and twice with dielectric-dependent PBE0, 6 runs (108 atoms): 359 to 1,493 s each on 16 vCPUs (AMD EPYC, Intel Xeon).", "melt and quench of the insulator on the channel with PET-MAD, 10 runs (276 atoms): 870 to 1,468 s each on 16 vCPUs (AMD EPYC, Intel Xeon).", "r²SCAN relaxation of the stack in the DFT code, 10 runs (372 atoms): 247 to 633 s each on 16 vCPUs (AMD EPYC, Intel Xeon)."]}